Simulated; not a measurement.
{"formula": "MgPdPt2O6", "space_group": "Cmmm", "property": "Seebeck coefficient against doping and temperature", "of": {"carriers": "holes"}, "method": {"name": "Boltzmann equation at a constant relaxation time, on r²SCAN's bands with spin–orbit coupling", "program": "The DFT code and BoltzTraP2 26.3.1", "known_error": "In our tests on 18 doped crystals with gaps under 1 eV in r²SCAN, it missed 76 measured coefficients by 24 μV/K in the median, and nine in ten by under 100."}, "notes": ["BoltzTraP2 interpolated the bands from 477 k-points that symmetry leaves distinct, and misses further points near the edges by about 1 meV.", "Each mass is that of one parabolic band with as many holes and the same conductivity or Seebeck coefficient. Those are of the holes alone, and count the undoped crystal's own among them.", "While one sign of carrier conducts, the coefficient depends on how the relaxation time changes with energy, and not on its length. The second set of values has scattering in proportion to the density of states, which in doped crystals missed measurements by more, nearly always falling short, and sometimes had the wrong sign.", "The highest power factor is sought among the dopings of 10¹⁷ to 10²¹ per cm³ that give the coefficient the carriers' own sign, and leave the Fermi level within 0.5 eV of the gap.", "Doping only moves the Fermi level in the static crystal's bands, which is crude at 10²¹ per cm³. Phonon drag and polarons are left out, and whether the crystal can be so doped or so heated isn't calculated."], "caution": "Some of these results are doubtful; see the notes after them.", "structure": {"cell": {"a": 7.079, "b": 9.92, "c": 3.17}, "sites": [["Mg", "2a", 0, 0, 0], ["Pd", "2b", 0.5, 0, 0], ["Pt", "4f", 0.25, 0.25, 0.5], ["O", "4j", 0, 0.1482, 0.5], ["O", "8p", 0.2125, 0.3723, 0]], "relaxed_in": "r²SCAN", "starting_structure": "a calculated one from the Open Quantum Materials Database"}, "values": {"net_doping_per_cm3": [1e+18, 1e+19, 1e+20, 1e+21], "seebeck_coefficient_microvolt_per_K": {"300 K": [668, 470, 276, 92], "600 K": [728, 530, 332, 131], "900 K": [390, 537, 356, 152]}, "seebeck_coefficient_with_scattering_by_density_of_states_microvolt_per_K": {"300 K": [622, 425, 240, 111], "600 K": [738, 541, 346, 163], "900 K": [525, 570, 383, 185]}, "seebeck_coefficient_by_axis_microvolt_per_K": {"a": {"300 K": [603, 405, 209, 23], "600 K": [636, 456, 257, 48], "900 K": [-512, 250, 277, 70]}, "b": {"300 K": [636, 438, 242, 36], "600 K": [661, 474, 274, 56], "900 K": [-482, 302, 285, 69]}, "c": {"300 K": [672, 474, 279, 94], "600 K": [731, 533, 335, 134], "900 K": [515, 547, 358, 154]}}, "conductivity_over_relaxation_time_1e18_per_ohm_m_s": {"300 K": [0.02, 0.2, 2.0, 20], "600 K": [0.02, 0.2, 2.0, 19], "900 K": [0.051, 0.2, 1.9, 19]}, "conductivity_over_relaxation_time_by_axis_1e18_per_ohm_m_s": {"a": {"300 K": [0.0016, 0.016, 0.15, 0.7], "600 K": [0.00091, 0.009, 0.085, 0.5], "900 K": [0.0073, 0.0075, 0.059, 0.38]}, "b": {"300 K": [0.0025, 0.025, 0.24, 1.6], "600 K": [0.0017, 0.017, 0.16, 1.1], "900 K": [0.012, 0.015, 0.12, 0.84]}, "c": {"300 K": [0.057, 0.57, 5.7, 57], "600 K": [0.057, 0.56, 5.6, 56], "900 K": [0.13, 0.57, 5.6, 55]}}, "undoped_seebeck_coefficient_microvolt_per_K": {"600 K": 355, "900 K": 238}, "undoped_seebeck_coefficient_with_scattering_by_density_of_states_microvolt_per_K": {"600 K": 486, "900 K": 420}, "undoped_seebeck_coefficient_by_axis_microvolt_per_K": {"a": {"600 K": -772, "900 K": -587}, "b": {"600 K": -697, "900 K": -585}, "c": {"600 K": 617, "900 K": 418}}, "undoped_conductivity_over_relaxation_time_1e18_per_ohm_m_s": {"600 K": 0.0011, "900 K": 0.044}, "undoped_conductivity_over_relaxation_time_by_axis_1e18_per_ohm_m_s": {"a": {"600 K": 0.00028, "900 K": 0.0092}, "b": {"600 K": 0.00034, "900 K": 0.014}, "c": {"600 K": 0.0026, "900 K": 0.11}}, "undoped_carriers_of_each_sign_per_cm3": {"600 K": 3.7e+16, "900 K": 1.6e+18}, "fermi_level_below_the_valence_band_top_eV": {"300 K": [-0.13, -0.07, -0.01, 0.09], "600 K": [-0.32, -0.2, -0.08, 0.08], "900 K": [-0.46, -0.34, -0.16, 0.06]}, "conductivity_mass_in_electron_masses": {"300 K": [1.4, 1.4, 1.4, 1.4], "600 K": [1.4, 1.4, 1.4, 1.5], "900 K": [1.5, 1.5, 1.5, 1.5]}, "seebeck_mass_in_electron_masses": {"300 K": [3.9, 3.9, 3.9, 3.2], "600 K": [3.1, 3.1, 3.1, 2.5], "900 K": [2.5, 2.5, 2.5, 2.1]}, "highest_power_factor_over_relaxation_time_1e10_W_per_m_K2_s": {"300 K": 21, "600 K": 36, "900 K": 45}, "doping_at_that_power_factor_per_cm3": {"300 K": 4e+20, "600 K": 6e+20, "900 K": 7e+20}, "seebeck_coefficient_at_that_power_factor_microvolt_per_K": {"300 K": 161, "600 K": 179, "900 K": 184}, "gap_of_these_bands_eV": 0.99}, "ground_state": {"method": "r²SCAN", "program": "dft", "energy_above_hull_meV_per_atom": 0, "magnetic_order": "none"}, "notes_on_the_results": {"notes": ["The undoped crystal's own electrons and holes change the coefficient by 10 μV/K or more up to 10¹⁹ per cm³ at 900 K, and the second set's often at heavier doping and lower temperature too. Those values hang on the gap, and on giving electrons and holes the same relaxation time. r²SCAN usually makes a gap too narrow. HSE06 gives these bands a gap of 2.18 eV.", "The bands have a gap of 0.99 eV, against a gap of 0.98 eV without spin–orbit coupling.", "Within 0.3 eV of their top, the valence bands have maxima at the zone-boundary point k = (0, 1, 0.5) (one valley). Here k is in the reciprocal axes of the conventional cell. Valleys with a barrier of under 15 meV between them count as one.", "The undoped values hang on the gap, and the coefficient above all on the assumption that electrons and holes have the same relaxation time. At 600 K they hold only for a perfect crystal, since a real one's defects can outnumber so few carriers. At 300 K the gap is too wide for the sums to give them.", "The values without an axis are for grains of all orientations side by side. It can conduct under 5% as well along a and along b as it does at best, so the coefficient there is of little use, and a few carriers of the other sign can set it.", "The remaining notes are on the crystal's structure and ground state.", "In our tests on compounds of Rh, Ir, Pd, Pt or Au with oxygen or a halogen, so narrow a gap in r²SCAN was typically 45 to 65% narrower than HSE06's, which may itself be too wide."]}, "run_times": {"this_property": ["r²SCAN+SOC single point with band energies, 3 runs (10 atoms, 150 k-points): from 11 s (bands at 73 k-points) to 28 s (bands at 253 k-points) on 16 vCPUs (AMD EPYC), summing to 67 s.", "BoltzTraP2, band interpolation and Boltzmann transport (10 atoms, 7 bands, 477 irreducible k-points): 8 s on 4 vCPUs (AMD EPYC).", "BoltzTraP2, band interpolation and search for valleys (10 atoms, 7 bands, 477 irreducible k-points): 4 s on 4 vCPUs (AMD EPYC).", "Together these used 19 vCPU-minutes."]}}